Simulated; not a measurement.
{"formula": "Cs2Mg3H8", "space_group": "C2/m", "property": "electric field gradients and quadrupole couplings", "method": {"name": "r²SCAN", "program": "dft", "known_error": "In our tests on 74 crystals, 83 quadrupole couplings of various elements lay typically 10% from the measured ones, and within 25% four times in five, though small ones can be far off."}, "notes": ["The gradients are for atoms at rest. Vzz is the tensor's principal value of largest size. A coupling is the size of eQVzz/h, for the isotope's tabulated quadrupole moment Q (Stone, IAEA, INDC(NDS)-0833, 2021). A site's number counts its element's sites in the structure's order.", "Our tests had no ²H.", "The remaining notes are on the crystal's structure and ground state.", "The gap in r²SCAN is typically 20 to 30% too narrow, by our tests."], "caution": "Some of these results are doubtful; see the notes after them.", "values": {"sites": {"Cs": {"Vzz_1e21_V_per_m2": -14.3, "asymmetry": 0.45, "isotope": "133Cs", "quadrupole_coupling_size_MHz": 1.18, "highest_NQR_line_MHz": 0.248}, "Mg1": {"Vzz_1e21_V_per_m2": 1.6, "asymmetry": 0.44, "Vzz_axis": "at 82° to the line to its nearest atom, an H", "isotope": "25Mg", "quadrupole_coupling_size_MHz": 7.71, "highest_NQR_line_MHz": 2.23}, "Mg2": {"Vzz_1e21_V_per_m2": 1.32, "asymmetry": 0.96, "Vzz_axis": "at 86° to the line to its nearest atom, an H", "isotope": "25Mg", "quadrupole_coupling_size_MHz": 6.36, "highest_NQR_line_MHz": 1.69}, "H1": {"Vzz_1e21_V_per_m2": -0.092, "asymmetry": 0.95, "isotope": "2H", "quadrupole_coupling_size_MHz": 0.0063, "highest_NQR_line_MHz": 0.0062}, "H2": {"Vzz_1e21_V_per_m2": -0.3, "asymmetry": 0.46, "isotope": "2H", "quadrupole_coupling_size_MHz": 0.021, "highest_NQR_line_MHz": 0.018}, "H3": {"Vzz_1e21_V_per_m2": -0.38, "asymmetry": 0.7, "isotope": "2H", "quadrupole_coupling_size_MHz": 0.026, "highest_NQR_line_MHz": 0.024}}}, "structure": {"cell": {"a": 13.828, "b": 6.298, "c": 5.297, "beta": 108.91}, "sites": [["Cs", "4i", 0.2795, 0, 0.8269], ["Mg", "2a", 0, 0, 0], ["Mg", "4h", 0, 0.2574, 0.5], ["H", "4i", 0.0802, 0, 0.4003], ["H", "4i", 0.4077, 0, 0.4991], ["H", "8j", 0.0743, 0.2088, 0.8704]], "relaxed_in": "r²SCAN", "starting_structure": "a calculated one from the Alexandria database"}, "ground_state": {"method": "r²SCAN", "program": "dft", "energy_above_hull_meV_per_atom": 34, "magnetic_order": "none"}, "notes_on_the_results": {"notes": ["Where the asymmetry is near 1, Vzz's sign and axis say little."]}, "run_times": {"this_property": ["r²SCAN single point with electric field gradients (13 atoms, 160 k-points): 14 s on 4 vCPUs (Intel Xeon)."]}}